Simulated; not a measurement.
{"formula": "ScTiO3", "space_group": "R-3", "property": "surface energy and band edges", "of": {"face": "(0 1 -1 2)", "termination": "2 O, with ScTi at 0.37 Å beneath it as cut"}, "method": {"name": "r²SCAN+U (U = 1.4 eV on Ti) on a slab", "program": "dft"}, "notes": ["The cut breaks 6.8 Sc–O (2.06 Å) and 6.8 Ti–O (2.03 Å) bonds per nm², for the two new faces together.", "In the slab, the orbitals that have a U started from the crystal's own filling. The free atoms were slightly shaken. The outer ions' other fillings weren't searched, and one may lie lower.", "The slab is bare and stoichiometric. A learned potential (PET-OMat) chose its cut and starting positions, from which r²SCAN+U relaxed it.", "The remaining notes are on the crystal's structure and ground state.", "r²SCAN+U can choose the wrong magnetic order, or give one to a crystal that really has none.", "A U can give moments to a compound with one d electron that really has none, as it does the metal SrVO₃, and VO₂, whose ions really pair."], "caution": "Some of these results are doubtful; see the notes after them.", "values": {"surface_energy_J_per_m2": null, "ionisation_energy_eV": null, "electron_affinity_eV": null}, "structure": {"cell": {"a": 5.281, "c": 13.923}, "sites": [["Sc", "6c", 0, 0, 0.1443], ["Ti", "6c", 0, 0, 0.3501], ["O", "18f", 0.005, 0.3061, 0.2522]], "relaxed_in": "r²SCAN+U (U = 1.4 eV on Ti)", "starting_structure": "a calculated one from the Alexandria database", "slab": {"atoms": 60, "thickness_A": 11.5, "surface_cell": {"a": 5.28, "b": 11.11, "gamma": 90.0}}}, "ground_state": {"method": "r²SCAN+U", "program": "dft", "energy_above_hull_meV_per_atom": 33, "magnetic_order": "antiferromagnetic"}, "notes_on_the_results": {"notes": ["The slab, or the cell that it's set against, may not have kept the crystal's state of spins and orbitals. So its figures are unreliable, and none is given as a value."], "on_the_method": {"known_error": "None applies, since it gives no value."}}, "run_times": {"this_property": ["The learned potential PET-OMat, first guess at the structure, which DFT may not use (20 atoms): 7 s on 4 vCPUs (AMD EPYC).", "The learned potential PET-OMat, screening and relaxations of candidate slabs, 4 runs: from 58 s (at most 96 atoms, 1 face) to 6.2 min (at most 200 atoms, 8 faces) on 16 vCPUs, summing to 9.6 min.", "r²SCAN+U relaxation in a fixed cell, 8 runs (spin-polarised): from 61 s (20 atoms, 144 k-points, 6 steps) to 9.3 min (60 atoms, 25 k-points, cell with vacuum, 6 steps) on 16 vCPUs, summing to 35 min.", "r²SCAN+U relaxation in a fixed cell (20 atoms, 48 k-points, spin-polarised, 6 steps): 54 s on 4 vCPUs (AMD EPYC 9R45).", "r²SCAN+U single point, 3 runs (20 atoms, spin-polarised): from 23 s (56 k-points) to 47 s (48 k-points) on 4 vCPUs, summing to 96 s.", "r²SCAN+U single point, 7 runs (spin-polarised): from 17 s (20 atoms, 144 k-points) to 1.9 min (60 atoms, 12 k-points, cell with vacuum) on 16 vCPUs, summing to 7.5 min.", "r²SCAN+U single point with band energies (60 atoms, 36 k-points, bands at 38 k-points, spin-polarised, cell with vacuum): 7.7 min on 16 vCPUs (Intel Xeon).", "r²SCAN+U single point with band energies (20 atoms, 32 k-points, bands at 1 k-point, spin-polarised): 12 s on 4 vCPUs (Intel Xeon).", "HSE06 single point (20 atoms, 32 k-points, spin-polarised): 18 s on 16 vCPUs (Intel Xeon).", "HSE06 single point (40 atoms, 16 k-points, spin-polarised, cell with vacuum): 58 min on 16 vCPUs (AMD EPYC).", "Together these used 32 vCPU-hours.", "These runs were for 4 cuts of its faces together."]}}